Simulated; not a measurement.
{"film": "amorphous In–Ga oxide (In:Ga = 3:1)", "defect": "one added H", "series": "Added H atoms in amorphous In–Ga oxide (In:Ga = 3:1), from site to site", "method": "Plane-wave PAW DFT in our DFT code, at the one k-point (¼, ¼, ¼) and at the film's own fixed lattice. r²SCAN found the structures, with the middle of a smooth cutoff at 330 eV in the searches and then at 540 eV. HSE06, DD-PBE0 and HISS are single points at those structures, at 510 eV. DD-PBE0 has 1/ε∞ = 0.255 of exact exchange, by the film's calculated ε∞, and HISS is a double range-separated hybrid. An even number of electrons was relaxed without spin, and then tested for a lower magnetic state in r²SCAN, but in the hybrids only at saddles with a narrow gap. \"HSE06, relaxed\" is no single point, but has each structure converged again in HSE06. At each charge DFT relaxed starting structures about the site, and for a full shell that stayed there a learned potential proposed more. The lowest form at the site was taken, which needn't be the lowest in the cell. Where hops were searched, it then settled, step by step, into any lower minimum that it reaches with its electrons kept, either over less than 0.2 eV or, if that minimum is no hop away, by a way no higher than its lowest hop. Values are for the settled form unless they say otherwise. H was searched throughout one sphere, of radius 3.5 Å about an O, so its forms lie at different places. At +1 it's a hydroxyl. At −1 it was searched as H⁻ on metal, and separately as a hydroxyl beside two electrons that metals trap within 4.2 Å of the H, and a level takes the lower of those in each method unless it says otherwise. That second search mostly began by drawing two metals together as the O between them made way. It had no learned potential, hops or settling, so how fast its form arises is unknown, and charge 0 wasn't started from it. A formation energy has the Fermi level at the conduction edge, counts O from ½O₂ and H from ½H₂ at rest, and has Kumagai and Oba's correction for a charge's images. A level (q/q′) is the Fermi level at which those charges tie. Levels are counted from the same method's conduction edge in the perfect cell, with its atoms at rest, so a negative one is in the gap and a positive one in the band. That edge is at Γ, from a 2×2×2 mesh. Electrons that spread over more than a quarter of the atoms are the band's, and give no value. Atoms' shares and charges, lengths and harmonic wavenumbers are r²SCAN's. A free energy adds the ideal gas and three modes for each atom that comes or goes, and no other change in the film's vibrations or edges. To see whether the glass itself had relaxed, each full shell's form was undone, with any missing O put back in the best of up to 25 holes. A form one hop away wasn't, and may include such a gain. It's the end of one of the lowest few hops, and others may end lower. In, Ga and Zn count as bonded to O within 2.65, 2.35 and 2.5 Å, and to H within 2.45, 2.2 and 2.25. A bond to O is broken or made if it passes that by 0.15 Å on both sides. Coordinates are in Å from the O, the vacant site, the H or the middle of two H.", "film's_making": "The film is modelled by 8 cubic, periodic and stoichiometric cells of 180 atoms, with no surface and no hydrogen of their own. A learned potential cooled each from a melt, at 10 K/ps from 1,900 to 700 K, at no pressure. r²SCAN relaxed the cells to zero pressure, though a cube keeps a shear stress of about 1 GPa, and aged them: it put a vacancy (neutral, and +2) or a proton at each O, or a hydride beside each metal atom, relaxed, undid that and relaxed again, and kept any form that was over 0.04 eV lower with no O–O or metal–metal bond. A wider search can still find lower ones. A sputtered or ALD film isn't made so, and its structure may differ.", "known_errors": "At 34 sites r²SCAN's search was repeated with twice the effort and another seed. Of their 60 forms, 49 kept their energy within 0.05 eV. Seven came out lower, by up to 0.4 eV (about 30% of r²SCAN's gap), and four higher, by up to 0.75. Forms in five compositions were relaxed again in cells eight times as large, in r²SCAN at the lower cutoff and with no new search. Some bare vacancies then gave their electrons to the band, and fell by 0.4 to 1.5 eV (30% of r²SCAN's gap or more), so the small cell can hold forms that a film wouldn't. They were all three neutral ones whose filled level lay within 0.3 eV of the conduction edge, three of 13 from there to 0.7, and seven of nine at +1 within 0.6, but none of 13 deeper forms. With electrons kept at the defect, 39 levels moved by 0.05 eV (root mean square; 4% of that gap), and 81 formation energies by 0.06, but 20 others, in which more than five atoms move over 0.5 Å, by 0.18 (15%). At the same structures, 16 r²SCAN levels differed in VASP by 0.04 eV, and 40 formation energies by 0.07 (root mean squares; 3 and 5% of the gap). From each method's conduction edge, 29 levels lay on average 0.57 eV higher in r²SCAN than in the RPA with G₀W₀'s edge, and 0.40 higher in HSE06 (19 and 14% of G₀W₀'s gap). DD-PBE0's and HISS's differed from the RPA's by 2 and 5% of it (root mean squares), though their gaps are 17% wider. Those tests were made before the hydroxyl was searched at −1. With about twice the starts its energy stayed within 0.05 eV at 17 of 24 sites, fell at six, by up to 0.3 eV (about 25% of r²SCAN's gap), and rose at one, by 0.4. A site then also starts from the whole cell's other minima, which lowered about one in eight, by a median of 0.3 eV and up to 1.2. Others may be missed by as much. In cells eight times as large, 20 forms with two electrons trapped beside one H were relaxed again too. Five of the nine whose filled level lay over r²SCAN's conduction edge or within 0.3 eV of it gave them to the band, but none of 11 deeper ones. With their electrons kept, their levels moved by 0.05 eV (root mean square; 3% of r²SCAN's gap). With the hydroxyl, 13 r²SCAN levels differed in VASP by 0.02 eV (2% of the gap), and 11 lay on average 0.57 eV over the RPA's, HSE06's 0.36 over, DD-PBE0's 0.04 under and HISS's 0.06 over (19, 12, 1 and 2% of G₀W₀'s gap). The correction for images puts its whole charge at the H, which by a model of two point charges lowers its level by about 0.02 eV.", "lab_check": "We found no measured thermodynamic level or formation energy of this defect in an amorphous film, so those and their trends with composition are unchecked. r²SCAN and HSE06 make H a shallow donor in crystalline ZnO, In₂O₃ and β-Ga₂O₃, as H or muonium is observed to be, while DD-PBE0 and HISS put its (+1/−1) level 0.3 eV under β-Ga₂O₃'s conduction edge. In dense amorphous InGaZnO₄ each method makes the lowest H⁺ stabler than the lowest H⁻ up to the conduction edge, in all eight cells, and in HSE06 no neutral atom was stable at any of 58 sites, as measured carriers and muons imply. A hydroxyl beside two trapped electrons, which was searched after that check, is stabler than the cell's lowest H⁺ at the edge in one of them in DD-PBE0 and HISS, and in none in r²SCAN or HSE06. With no bar set, H⁻'s filled level there (at the 50 or so sites where it stood out from the valence band) was on average 27% shallower in HSE06 than a measured state that grows with H but may be OH's, and 3 to 6% deeper in HISS and DD-PBE0. Five of hydrogen's harmonic wavenumbers in crystalline ZnO and In₂O₃ were 5.3% from measured ones in r²SCAN (root mean square, with the stretches' anharmonicity taken out), which just misses our bar of 5%. HSE06's gap of amorphous InGaZnO₄ is 21% under measured ones, and DD-PBE0's and HISS's are 8 to 9% over.", "cell": {"atoms": "In54 Ga18 O108", "side_Å": 13.25, "film's_density_g/cm³": 6.51}, "site": "cell 8, site 112, an O that was chosen at random, apart from its cell's others", "cell's_gap_eV": {"r²SCAN": 1.32, "HSE06": 2.29, "DD-PBE0": 3.03, "HISS": 3.22, "HSE06, relaxed": 2.32}, "calculated_static_permittivity_in_the_correction": 15.0, "charges": [{"charge": "+1", "starting_structures": "63, of which 14 went to another place or bonding", "hydrogen_is": "a hydroxyl", "hydrogen": [{"nearest_O_Å": 0.979, "next_O_Å": 2.14, "between_those_O_Å": 3.05, "nearest_O's_metals": "In at 2.19 Å (6 O), In at 2.24 Å (6 O), In at 2.48 Å (6 O)", "Bader_charge_e": 0.59}], "from_the_chosen_site_Å": 3.07, "film's_change": {"furthest_move": "O by 0.26 Å"}, "atoms_within_3.5_Å_xyz": "H 0.00 0.00 0.00; O -0.01 0.90 -0.38; O -0.80 -1.63 1.13; In -2.18 1.22 -0.45; O -1.55 1.34 1.76; O 2.04 -1.31 1.21; In 0.29 2.37 1.28; O 1.76 -0.48 -2.23; In 1.91 -2.02 -0.73; In 1.95 1.55 -1.75; O -2.00 -0.61 -2.22; In -0.75 -0.27 2.96; O 1.06 0.95 2.78; O 0.25 -2.98 -1.66", "H's_wavenumbers_cm⁻¹": [3504, 964, 818], "formation_energy_eV": {"r²SCAN": -1.29, "HSE06": -1.16, "DD-PBE0": -0.85, "HISS": -0.85, "HSE06, relaxed": -1.12}, "of_which_the_images'_correction_in_r²SCAN_eV": 0.11, "to_add_for_a_free_energy_eV": {"for its H, against 0.05 bar of H₂": {"100 °C": 0.44, "250 °C": 0.57}}}, {"charge": "0", "searched_without": "any start from the hydroxyl beside trapped electrons, which with one electron may be a form too, and the lowest", "starting_structures": "2, of which 2 gave electrons to the conduction band", "no_form": "r²SCAN found none here, and the hybrids weren't tried."}, {"charge": "−1", "searched_as": "H⁻ on metal", "starting_structures": "45, of which 7 went to another place or bonding and 18 gave electrons to the conduction band", "hydrogen_is": "H on metal", "hydrogen": [{"nearest_O_Å": 2.36, "its_metals": "In at 1.82 Å (5 O), In at 1.94 Å (5 O)", "Bader_charge_e": -0.43}], "from_the_chosen_site_Å": 5.03, "film's_change": {"furthest_move": "O by 1.17 Å", "move_over_0.5_Å": "1 O", "bonds_broken": "1 In–O", "bonds_made": "1 Ga–O"}, "atoms_within_3.5_Å_xyz": "H 0.00 0.00 0.00; In -0.78 1.35 -0.93; In 1.12 -1.54 0.39; O -0.47 1.81 1.44; O 2.43 -0.17 -0.71; O 0.38 -2.04 -1.49; Ga 1.12 1.12 2.30; O -2.64 0.39 -0.85; O 1.75 -0.59 2.19; O -0.44 0.31 -2.86; In 1.47 -0.67 -2.70; O -0.14 -2.96 1.29; O 0.91 2.95 -1.11; O 2.18 2.29 1.25; In 2.71 1.85 -0.94", "H's_wavenumbers_cm⁻¹": [1654, 803, 555], "highest_filled_Kohn–Sham_level_with_over_8%_on_H,_where_near_or_over_the_valence_edge_eV": {"r²SCAN": -1.05, "HSE06": -1.86, "DD-PBE0": -2.59, "HISS": -2.67, "HSE06, relaxed": -1.94}, "formation_energy_eV": {"r²SCAN": 1.44, "HSE06": 1.29, "DD-PBE0": 0.96, "HISS": 0.88, "HSE06, relaxed": 1.26}, "of_which_the_images'_correction_in_r²SCAN_eV": 0.1, "to_add_for_a_free_energy_eV": {"for its H, against 0.05 bar of H₂": {"100 °C": 0.3, "250 °C": 0.42}}}, {"charge": "−1", "searched_as": "a hydroxyl beside two trapped electrons", "starting_structures": "96, of which 68 gave electrons to the conduction band, 4 trapped their charge elsewhere in the film and 7 went to another place or bonding", "hydrogen_is": "a hydroxyl", "hydrogen": [{"nearest_O_Å": 0.995, "next_O_Å": 1.54, "between_those_O_Å": 2.5, "nearest_O's_metals": "Ga at 1.91 Å (4 O), In at 2.23 Å (6 O)", "Bader_charge_e": 0.62}], "trapped_electrons": {"of_the_highest_filled_level": "In with 3 O has 23% (and gains 0.72 e), In with 5 O has 11% (and gains 0.35 e)", "closest_of_those_metals": "In–In at 2.95 Å, against 3.55 in the perfect film"}, "from_the_chosen_site_Å": 3.46, "film's_change": {"furthest_move": "O by 2.75 Å", "move_over_0.5_Å": "3 O and 1 In", "bonds_broken": "5 In–O and 1 Ga–O", "bonds_made": "3 In–O"}, "atoms_within_3.5_Å_xyz": "H 0.00 0.00 0.00; O 0.50 -0.72 0.48; O -0.36 1.38 -0.58; Ga 2.07 0.25 0.99; In -0.06 0.89 -2.57; In 1.65 -2.08 -0.87; O -2.47 -1.33 0.35; O 1.85 -0.29 -2.12; In -1.64 2.23 0.92; In -1.72 -1.23 2.24; O 2.61 1.66 -0.15; In -2.98 -0.08 -1.32; O 1.69 0.97 2.62; In 0.97 3.12 -0.49; O 3.06 -1.23 0.57; O -2.18 0.91 2.48", "H's_wavenumbers_cm⁻¹": [3068, 1085, 1012], "trapped_electrons'_Kohn–Sham_level_eV": {"r²SCAN": -0.53, "HSE06": -1.09, "DD-PBE0": -1.79, "HISS": -1.66, "HSE06, relaxed": -1.14}, "formation_energy_eV": {"r²SCAN": 1.21, "HSE06": 1.02, "DD-PBE0": 0.71, "HISS": 0.85, "HSE06, relaxed": 0.99}, "of_which_the_images'_correction_in_r²SCAN_eV": 0.1, "to_add_for_a_free_energy_eV": {"for its H, against 0.05 bar of H₂": {"100 °C": 0.44}}, "relaxed_at_+1,_in_r²SCAN_at_the_lower_cutoff": {"over_the_form_given_at_+1_eV": 1.96, "film's_furthest_atom_from_its_first_place_Å": 2.83}}], "level_(+1/−1)_from_the_conduction_edge_eV": {"r²SCAN": 1.25, "HSE06": 1.09, "DD-PBE0": 0.78, "HISS": 0.85, "HSE06, relaxed": 1.05}, "that_level_with_each_form_at_−1_eV": {"searched as H⁻ on metal": {"r²SCAN": 1.36, "HSE06": 1.23, "DD-PBE0": 0.91, "HISS": 0.86, "HSE06, relaxed": 1.19}, "searched as a hydroxyl beside two trapped electrons": {"r²SCAN": 1.25, "HSE06": 1.09, "DD-PBE0": 0.78, "HISS": 0.85, "HSE06, relaxed": 1.05}}, "stable_charge_at_the_conduction_edge,_before_any_hop": {"r²SCAN": "+1", "HSE06": "+1", "DD-PBE0": "+1", "HISS": "+1", "HSE06, relaxed": "+1"}, "those_methods_agree_on_it": true, "notes": ["In the first form at −1, it settled outside the places or the bonding that were searched, and the values are for where it went.", "In the second form at −1, the film doesn't go back once the defect is undone, but in r²SCAN stays 2.30 eV over where it began."], "note_on_the_runs": "A run of rough relaxations has up to four, with the time of all and the steps of the longest.", "run_times": ["rough r²SCAN relaxations of a search, in our DFT code, 31 runs (180 to 181 atoms): 40 to 562 s each on 8 vCPUs (AMD EPYC, Intel Xeon).", "relaxations with a learned potential, and not DFT, 2 runs (181 atoms): 6 to 9 s each on one shared H100.", "rough r²SCAN relaxations of a search, in our DFT code, 30 runs (180 to 181 atoms): 121 to 2,023 s each on 4 vCPUs (AMD EPYC, Intel Xeon).", "r²SCAN relaxation and single point, in our DFT code, 5 runs (180 to 181 atoms): 216 to 447 s each on 8 vCPUs (AMD EPYC, Intel Xeon).", "single points in HSE06, DD-PBE0, HISS, with the search for lower states, in our DFT code, 4 runs (180 to 181 atoms): 43 to 55 s each on one H100.", "HSE06 relaxation and single point, in our DFT code, 4 runs (180 to 181 atoms): 24 to 29 s each on one H100.", "r²SCAN force constants by finite differences, in our DFT code, 3 runs (181 atoms): 265 to 1,228 s each on 8 vCPUs (AMD EPYC, Intel Xeon).", "the molecule H₂ in each method, in our DFT code (2 atoms): 44 s on one H200.", "single points in r²SCAN, HSE06, DD-PBE0, HISS, with the search for lower states, in our DFT code (180 atoms): 147 s on one H100.", "single points in HSE06, with the search for lower states, in our DFT code (180 atoms): 44 s on one H100."]}